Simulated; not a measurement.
{"formula": "Fr3KPo2", "space_group": "P-4m2", "property": "refractive index and optical absorption", "method": {"name": "r²SCAN+rVV10 by independent particles, moved to HSE06's gap, without excitons, local fields, phonons or spin–orbit coupling", "program": "dft", "known_error": "In our tests on 54 crystals with direct gaps over 1.2 eV, it missed the refractive index measured below the gap by 3% on average, while Abbe numbers were about a quarter too high, and absorption near the edge was often only half the measured."}, "notes": ["If p, d or f levels of Po form a band edge, spin–orbit coupling mixes them, which can brighten a weak or forbidden transition, though not one that parity forbids.", "The onsets share the error of HSE06's gap. We have no test against measurement on compounds of Po or At, and in our tests on 56 of Tl, Pb or Bi, HSE06 without spin–orbit coupling missed the measured gap by 0.5 eV on average, and was usually too wide.", "The remaining notes are on the crystal's structure and ground state.", "Nearly all the compounds of Fr and Po from which the hull is built are copies of like elements' compounds, so a missing competing phase is likelier than usual.", "Without spin–orbit coupling, the gap in r²SCAN+rVV10 of a compound of Pb, Bi or Po can be far wider than the real one, as it is in PbTe and Bi₂Te₃.", "With spin–orbit coupling a gap in r²SCAN+rVV10 is usually too narrow, so it needn't be nearer the real one than the gap without."], "caution": "Some of these results are doubtful; see the notes after them.", "structure": {"cell": {"a": 6.369, "c": 8.992}, "sites": [["Fr", "1a", 0, 0, 0], ["Fr", "1b", 0.5, 0.5, 0], ["Fr", "1c", 0.5, 0.5, 0.5], ["K", "1d", 0, 0, 0.5], ["Po", "2g", 0, 0.5, 0.2625]], "relaxed_in": "r²SCAN+rVV10", "starting_structure": "a guess, made by putting other elements into another crystal's structure, with its cell estimated from like compounds, by learned potentials and a fit to DFT's volumes"}, "values": {"refractive_index_at_long_wavelengths": 2.04, "electronic_permittivity": 4.18, "refractive_index_at_589_nm": 2.31, "refractive_index_at_589_nm_by_polarisation": {"across c": 2.31, "along c": 2.32}, "birefringence_at_long_wavelengths": 0.003, "birefringence_at_589_nm": 0.012, "abbe_number": null, "onset_of_direct_absorption_at_1_per_μm_eV": 2.22, "onset_above_band_gap_eV": 0.58, "onset_of_direct_absorption_at_10_per_μm_eV": 2.95, "direct_absorption_at_589_nm_per_μm": 0.074, "efficiency_of_an_ideal_solar_cell_0.5_μm_thick_by_direct_absorption_percent": 13.1}, "ground_state": {"method": "r²SCAN+rVV10", "program": "dft", "energy_above_hull_meV_per_atom": 68, "magnetic_order": "none"}, "notes_on_the_results": {"notes": ["Every transition is moved up by 0.40 eV, which makes the least direct gap 1.79 eV, as in HSE06. The band gap in HSE06 is 1.64 eV, and without phonons nothing is absorbed between the two.", "The transition across r²SCAN+rVV10's least direct gap, at Γ, is weak: its Kane energy 2|p|²/m is 0.04 eV, as a mean over polarisations (0.06 across c and 0.00 along c). That is summed over the 2 transitions within about 0.03 eV of the lowest. The first transition at that point whose mean Kane energy is 1 eV or more lies 0.43 eV higher.", "Direct absorption that is under 1 per μm, but can still matter in a thick piece, begins at the least direct gap of 1.79 eV.", "The polarisations' onsets lie close together: their spread, from where one reaches 1 per μm to where all do, is 0.01 eV.", "Up to 9 eV, the mean ε₂, smoothed by 0.1 eV, has peaks of 4.5 at 3.7 eV, 6.5 at 4.4 eV and 3.6 at 7.1 eV.", "Light of 589 nm lies above the direct gap, so the index there is the real part of a complex one, which we haven't tested and which can change fast with the wavelength. The mean index rises by 0.1812 from 656 to 486 nm, for an Abbe number of 7.3, which doesn't count, since the crystal absorbs at or near those wavelengths.", "Sunlight (AM1.5G) offers 24.3 mA/cm² above the band gap of 1.64 eV, of which a film 500 nm thick on a mirror, with no reflection at its front, absorbs 10.7 by direct transitions. With only the radiative loss of a perfect absorber with that gap, a film's efficiency would be 13.1%.", "Spin–orbit coupling, which is left out, narrows the least direct gap by 0.52 eV, and may move the onsets by as much. The absorption at 589 nm could then be much stronger. A solar cell's efficiency could be far from this one."]}, "run_times": {"this_property": ["HSE06 single point with band energies (6 atoms, 75 k-points, bands at 5 k-points): 41 s on 32 vCPUs (Intel Xeon).", "r²SCAN+rVV10 single point with independent-particle optics, 2 runs (6 atoms, 54 k-points): 47 s (1 k-point for the optics, 14 empty bands) and 8.2 min (58 empty bands, k·p interpolation between the k-points) on 4 vCPUs (Intel Xeon).", "Together these used 58 vCPU-minutes."]}}